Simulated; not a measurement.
{"fragment": "HfCpCl3", "formula": "HfC5H5Cl3", "abbreviations": {"Cp": "cyclopentadienyl, C5H5"}, "face": "HfN(100)", "about": "Part of a network of reactions for the thermal atomic layer deposition of HfN on itself. The slab was cut from the crystal at rev-vdW-DF2's lattice (a = 4.529 Å), and is 6.9 Å thick, with its lowest 50% of atoms held and Hf and N outermost. In rev-vdW-DF2 it had the lowest surface energy of 6 endings with the film's own formula, of 6 low-index faces that aren't polar, each in its smallest cell. In rev-vdW-DF2's tests of this slab with Cl, CO and an adatom, a finer k-mesh than the energies' moved an energy of adsorption by up to 0.02 eV (1.1%), a wider cell (where the site was the same) by 0.01 eV (0.6%), and more held layers by 0.07 eV (3.0%), where the percentages are of those energies' mean size. Its low work function can bring the program's warning of density in the vacuum, but 7.5 Å more vacuum moved the energies of NH₃, NH₂ and Br by at most 0.001 eV (0.1% of their binding). Vibrations are taken on a rigid slab, so by the reduced mass the stretch of a bond to one of its N, other than H's, can be a quarter or more too low.", "method": "Plane-wave PAW DFT. rev-vdW-DF2 made the structures and vibrations, from starts that learned potentials proposed, and r²SCAN+rVV10, optB88-vdW and RPBE are single points on those structures. optB88-vdW is close kin to rev-vdW-DF2, so their agreement shows little, and RPBE has no dispersion, so it binds large fragments too weakly. A star marks what is adsorbed. Each fragment is alone in its cell on a clean face, where a film that grows is crowded and rough. Energies are electronic, with no zero-point energy unless they say so. The slab is Hf40N40, with its lowest 40 atoms held, in a cell of 1.03 nm² by 25 Å, with a dipole correction. Its k-mesh is 2×2 shifted for structures and 3×3 for energies, which are extrapolated from a Gaussian smearing of 0.2 eV. Each energy had a search for lower electronic states. rev-vdW-DF2's also tested for a magnet, and the other methods have spin only where it found one. Free molecules and solids were relaxed in rev-vdW-DF2 too, in cells and meshes of their own, and each method has one cutoff for them and the slab. Atoms count as bonded within 1.22 times the sum of their covalent radii plus 0.1 Å, and hollows of different stacking aren't told apart. Wavenumbers are with the slab held still, so by the reduced mass the stretch of a bond to one of its atoms is too low, by up to about half where that atom is much the lighter.", "search": "The learned potential PET-MAD relaxed 112 starts, which were made by bringing the free molecule down onto the face, and as that could put its centre on the slab, 72 more that were docked. It then tried 96 changes to the lowest. Another learned potential relaxed 144 more starts. DFT relaxed 2 of the proposed structures.", "known_errors": ["Against 9 binding energies of H, O and small molecules on Ru, Rh and Ir, derived from measurements, the mean absolute error was 0.33 eV (29% of the mean size) in rev-vdW-DF2, 0.49 (43%) in r²SCAN+rVV10, 0.33 (29%) in optB88-vdW and 0.29 (25%) in RPBE. In rev-vdW-DF2, all of them were too strong. RPBE's error is mostly that of NH₃ and two alkanes, which it binds too weakly or not at all. In rev-vdW-DF2, 7 differences between them of over 0.2 eV (0.61 on average) were 25% off, and 100% had the right sign. So rev-vdW-DF2 missed our pass mark (0.2 eV and 25%, with differences under 50% off and 85% right in sign). Trends between faces are barely tested. No measured case had a halogen, a precursor or a large ligand, or was on Mo or a compound.", "In all 26 whole reactions that were checked against tabulated enthalpies (of metal halides, carbonyls and RuO₄), all four methods put the way from the gaseous precursor to the film too far uphill, by a mean 1.6 to 1.9 eV a molecule (47% to 57% of the mean size). Their spread doesn't show this error, and how it's shared among the steps is unknown.", "A random 75 early fragments were searched again, about three times as hard and from another seed. In rev-vdW-DF2 that found a state over 0.1 eV lower (3% of a mean formation energy) in 6 of them, by at most 0.8 eV. The larger ones among them had had about 50 to 65 starts on PET-MAD, where later ones have 112."], "adsorption_energy_eV": {"reaction": "HfCpCl3(g) → HfCpCl3*", "rev-vdW-DF2": -3.48, "r²SCAN+rVV10": -4.06, "optB88-vdW": -3.67, "RPBE": -1.44, "range": "2.62 eV, 83% of their mean size (0.58 eV without RPBE)", "signs": "agree"}, "formation_energy_eV": {"reaction": "Hf(solid) + 5 CH4(g) + 3 HCl(g) → HfCpCl3* + 9 H2(g)", "rev-vdW-DF2": -3.05, "r²SCAN+rVV10": -3.26, "optB88-vdW": -3.5, "RPBE": -0.18, "range": "3.32 eV, 133% of their mean size (0.45 eV without RPBE)", "signs": "agree"}, "desorption": {"about": "Whole, by detailed balance with an ideal gas, assuming that every collision sticks with no barrier, on 15 sites a nm². It may react sooner. The adsorbate's atoms vibrate harmonically on a rigid slab, with imaginary modes and those under 50 cm⁻¹ raised to that, which understates the entropy of what is loosely bound.", "°C": [200, 300, 400], "rev-vdW-DF2_zero_point_change_on_adsorbing_eV": 0.01, "free_energy_of_adsorption_at_10_Pa_eV": {"rev-vdW-DF2": [-1.95, -1.65, -1.34], "r²SCAN+rVV10": [-2.54, -2.23, -1.93], "optB88-vdW": [-2.15, -1.84, -1.54], "RPBE": [0.08, 0.39, 0.69]}, "log10_rate_constant_per_s": {"rev-vdW-DF2": [-17.2, -10.9, -6.5], "r²SCAN+rVV10": [-23.4, -16.0, -10.9], "optB88-vdW": [-19.3, -12.6, -8.0], "RPBE": [4.5, 7.0, 8.8], "range": [27.9, 23.0, 19.7], "range_without_RPBE": [6.2, 5.1, 4.4]}}, "in_rev-vdW-DF2": {"bonded": "Hf to 4 Hf and 1 N; C to 1 Hf; Cl to 1 Hf (×3)", "bonds_to_the_slab_Å": {"Hf1–N(s)": [2.3], "Hf1–Hf(s)": [3.09, 3.3, 3.31, 3.46], "C4–Hf(s)": [2.79], "Cl12–Hf(s)": [2.54], "Cl13–Hf(s)": [2.54], "Cl14–Hf(s)": [2.56]}, "own_bonds_Å": {"Hf1–C2": 2.51, "Hf1–C4": 2.48, "C2–C4": 1.43, "Hf1–C6": 2.51, "C4–C6": 1.43, "Hf1–C8": 2.53, "C6–C8": 1.42, "Hf1–C10": 2.54, "C2–C10": 1.42, "C8–C10": 1.42, "Hf1–Cl12": 2.61, "Hf1–Cl13": 2.6, "Hf1–Cl14": 2.63}, "bader_charge_e": -0.96, "bader_charges_e": {"Hf1": 1.75, "C2": -0.13, "C4": -0.29, "C6": -0.14, "C8": -0.14, "C10": -0.14, "Cl12": -0.7, "Cl13": -0.71, "Cl14": -0.71}, "work_function_eV": {"clean": 2.87, "with_it": 3.32}, "d_band_centre_of_the_bonded_atoms_when_clean_eV": 1.44, "largest_move_of_a_slab_atom_Å": 0.15, "wavenumbers_cm-1": "48 57 69 73 91 127 137 140 172 186 205 217 236 242 250 255 272 277 587 590 781 783 813 829 837 876 904 981 1006 1043 1053 1115 1237 1354 1355 1408 1420 2979 3133 3143 3152 3157", "structure_Å": "Hf1 0.00 0.00 2.33; C2 -2.24 -0.16 3.46; H3 -2.87 -1.00 3.20; C4 -2.19 1.08 2.75; H5 -2.95 1.44 2.05; C6 -1.23 1.90 3.42; H7 -0.95 2.91 3.12; C8 -0.67 1.16 4.48; H9 0.12 1.50 5.15; C10 -1.29 -0.12 4.51; H11 -1.07 -0.93 5.20; Cl12 1.64 2.02 2.49; Cl13 -0.64 -2.52 2.49; Cl14 2.34 -1.17 2.57; Hf(s) -0.79 -2.18 -0.03; Hf(s) 1.27 1.93 -0.03; Hf(s) -1.80 0.90 -0.01; Hf(s) 2.29 -1.15 0.01; N(s) 0.28 -0.14 0.06"}, "run_times": ["a search for a fragment's poses with the learned potential PET-MAD (94 atoms): 861 s on 16 vCPUs (AMD EPYC).", "relaxations with a learned potential, and not DFT (94 atoms): 43 s on one shared H100.", "rev-vdW-DF2 relaxation of a slab, 3 runs (80 to 94 atoms): 41 to 959 s each on 16 vCPUs (AMD EPYC, Intel Xeon).", "rev-vdW-DF2 single point on a slab, with a search for lower electronic states, 3 runs (80 to 94 atoms): 50 to 641 s each on 16 vCPUs (AMD EPYC, Intel Xeon).", "r²SCAN+rVV10 single point on a slab, with a search for lower electronic states, 2 runs (80 to 94 atoms): 185 to 471 s each on 16 vCPUs (AMD EPYC, Intel Xeon).", "optB88-vdW single point on a slab, with a search for lower electronic states, 2 runs (80 to 94 atoms): 68 to 112 s each on 16 vCPUs (AMD EPYC).", "RPBE single point on a slab, with a search for lower electronic states, 2 runs (80 to 94 atoms): 60 to 123 s each on 16 vCPUs (AMD EPYC, Intel Xeon).", "rev-vdW-DF2 force constants of an adsorbate by finite differences in the DFT code, 3 runs (94 atoms): 723 to 982 s each on 16 vCPUs (AMD EPYC, Intel Xeon)."]}